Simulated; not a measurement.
{"series": "Capture at the levels of Ir_Si in α-quartz SiO₂", "what_changes": "the charge", "about": "These values are gathered from the members' own records, and the series may have further members that aren't given here. A pair of members is compared in the methods that have both. The methods disagree on it if two put it in opposite orders, each by more than any stated margin, and it's otherwise too close to tell if one is within that margin. Signs are counted likewise. A percentage is null where the mean size is within the margin. Agreement between methods doesn't show that they're right.", "quantities": [{"quantity": "the level above the valence band, in eV", "methods_and_checks": ["DFT, in supercells of 120 to 224 sites, with the screened hybrid HSE06, r²SCAN with 1/ε∞ of exact exchange (DD-r²SCAN), the middle-range hybrid HISS and plain r²SCAN. Each has its own band edges and its own curves, along the line between the two charges' minima. A small v is a vacancy. HSE06's levels passed their lab check, missing 55 measured ones, mostly in Si, Ge and GaN, by 0.13 eV on average (10% of the gap), while HISS's and r²SCAN's failed it. HSE06's differences within a host missed by 0.14 eV, nearly their own mean size, its only three in oxides were about 0.4 eV too shallow, and no gate oxide or silicon nitride was checked."], "members": [{"member": "(+2/+1)", "note": "Its own record has further notes. It's outside the gap in r²SCAN.", "HSE06": 0.14, "DD-r²SCAN": 1.34, "HISS": 0.43, "r²SCAN": -0.31}, {"member": "(0/-1)", "note": "Its own record has further notes.", "HSE06": 4.37, "DD-r²SCAN": 5.89, "HISS": 4.91, "r²SCAN": 3.7}, {"member": "(-1/-2)", "note": "Its own record has further notes.", "HSE06": 6.45, "DD-r²SCAN": 8.21, "HISS": 7.19, "r²SCAN": 5.64}, {"member": "(-3/-4)", "note": "Its own record has further notes.", "HSE06": 7.45, "DD-r²SCAN": 9.28, "HISS": 8.29, "r²SCAN": 6.55}], "agreement": {"margin": 0.03, "all methods": {"on_each_pair's_order": {"agree": 6, "disagree": 0}}, "DD-r²SCAN against HSE06": {"on_each_member's_sign": {"disagree": 0}, "on_each_pair's_order": {"agree": 6, "disagree": 0}, "mean_difference": 1.58, "mean_absolute_difference_as_percent_of_the_mean_size": 34.3, "mean_absolute_difference_in_changes_between_members_as_percent_of_their_mean_size": 8.9}, "HISS against HSE06": {"on_each_member's_sign": {"disagree": 0}, "on_each_pair's_order": {"agree": 6, "disagree": 0}, "mean_difference": 0.602, "mean_absolute_difference_as_percent_of_the_mean_size": 13.1, "mean_absolute_difference_in_changes_between_members_as_percent_of_their_mean_size": 7.7}, "r²SCAN against HSE06": {"on_each_pair's_order": {"agree": 6, "disagree": 0}, "mean_difference": -0.708, "mean_absolute_difference_as_percent_of_the_mean_size": 15.4, "mean_absolute_difference_in_changes_between_members_as_percent_of_their_mean_size": 6.2}}}, {"quantity": "the mean of the two charges' relaxation energies, in eV", "methods_and_checks": ["DFT, in supercells of 120 to 224 sites, with the screened hybrid HSE06, r²SCAN with 1/ε∞ of exact exchange (DD-r²SCAN), the middle-range hybrid HISS and plain r²SCAN. Each has its own band edges and its own curves, along the line between the two charges' minima. A small v is a vacancy. These missed their lab check: 20 in HSE06, mostly in GaN, were too large by 0.17 eV on average (53% of their mean), as an offset and not a factor, though changes within a host were good to 28%."], "members": [{"member": "(+2/+1)", "note": "Its own record has further notes. r²SCAN's rests on an extended curve.", "HSE06": 1.1, "DD-r²SCAN": 1.23, "HISS": 1.2, "r²SCAN": 0.98}, {"member": "(0/-1)", "note": "Its own record has further notes.", "HSE06": 1.04, "DD-r²SCAN": 1.08, "HISS": 1.07, "r²SCAN": 1.01}, {"member": "(-1/-2)", "note": "Its own record has further notes.", "HSE06": 1.15, "DD-r²SCAN": 1.21, "HISS": 1.2, "r²SCAN": 1.11}, {"member": "(-3/-4)", "note": "Its own record has further notes.", "HSE06": 1.01, "DD-r²SCAN": 1.08, "HISS": 1.06}]}, {"quantity": "the classical barrier to capturing an electron, in eV, where the level is in the gap and the curves give one under 2.5", "methods_and_checks": ["DFT, in supercells of 120 to 224 sites, with the screened hybrid HSE06, r²SCAN with 1/ε∞ of exact exchange (DD-r²SCAN), the middle-range hybrid HISS and plain r²SCAN. Each has its own band edges and its own curves, along the line between the two charges' minima. A small v is a vacancy. These missed their lab check: half of 16 in HSE06 were 0.12 to 2.3 eV where the measured activation energy is under 0.09, so a high one doesn't show that the real capture is slow."], "members": [{"member": "(+2/+1)", "note": "Its own record has further notes. HSE06's is over 2.5."}, {"member": "(0/-1)", "note": "Its own record has further notes. HSE06's, HISS's and r²SCAN's rest on an extended curve."}, {"member": "(-1/-2)", "note": "Its own record has further notes. HSE06's, DD-r²SCAN's and HISS's rest on an extended curve.", "HSE06": 0.01, "HISS": 0.06, "r²SCAN": 0.01}, {"member": "(-3/-4)", "note": "Its own record has further notes.", "DD-r²SCAN": 0.01, "HISS": 0.03}]}]}